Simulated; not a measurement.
{"formula": "TlMoO2(PO4)", "space_group": "Fddd", "property": "relaxed structure and formation energy", "method": {"name": "r²SCAN", "program": "our DFT code", "known_error": "On oxides and halides in our tests, it missed measured formation enthalpies by 0.07 eV per atom and volumes by 1% on average. Its competing phases and elements may have used one too. Put on one zero, their energies agreed within 0.13 meV per atom in nine of ten, but about one magnetic run in fifty ended in another state."}, "notes": ["A learned potential took the relaxation's first steps, and DFT finished it. No distortion of lower symmetry was looked for, except any that an order of spins or orbitals brings, so the crystal may be unstable against one.", "The values with spin–orbit coupling rest on a further run, with no atom moved. All the others leave it out. In our tests on six compounds, our DFT code and VASP differed by 0.01 eV per atom on average in the coupling's effect on the formation energy.", "The hull is built from a list of measured and predicted phases of these elements, in the same method. Most of those were relaxed by a learned potential and then loosely by DFT, which in a few left the potential's cell as it was.", "In our tests the cohesive energies of 22 transition metals missed by 0.4 eV per atom on average, and a compound carries its elements' errors in proportion.", "Without spin–orbit coupling, which lowers free atoms of Tl, Pb, Bi and Po, the cohesive energy is too high.", "A label such as O1 counts that element's sites, in the structure's order.", "The formation energy is relative to hcp Tl, bcc Mo, black P (measured enthalpies usually start from red P or else from white P, which lies higher) and O₂ molecules.", "Our list of phases has no other structure of this formula, so none was compared.", "The gap in r²SCAN is typically 20 to 30% too narrow, by our tests."], "structure": {"origin_choice": 2, "cell": {"a": 10.875, "b": 12.561, "c": 15.825}, "sites": [["Tl", "16e", 0.3295, 0.125, 0.125], ["Mo", "16f", 0.125, 0.4064, 0.125], ["P", "16g", 0.125, 0.125, 0.494], ["O", "32h", 0.0335, 0.0668, 0.4338], ["O", "32h", 0.0588, 0.0415, 0.7035], ["O", "32h", 0.0693, 0.3207, 0.1987]], "relaxed_in": "r²SCAN", "before_relaxation": {"source": "a measured one from the Crystallography Open Database", "space_group": "Fddd", "origin_choice": 2, "cell": {"a": 10.851, "b": 12.452, "c": 15.872}, "sites": [["Tl", "16e", 0.3298, 0.125, 0.125], ["Mo", "16f", 0.125, 0.4066, 0.125], ["P", "16g", 0.125, 0.125, 0.4938], ["O", "32h", 0.034, 0.064, 0.4335], ["O", "32h", 0.057, 0.04, 0.7045], ["O", "32h", 0.07, 0.319, 0.1987]]}}, "values": {"formation_energy_eV_per_atom": -2.069, "energy_above_hull_meV_per_atom": 0, "cohesive_energy_eV_per_atom": 5.2, "band_gap_eV": 2.96, "gap_is_direct": false, "least_direct_gap_eV": 3.0, "density_g_per_cm3": 5.25, "volume_Å3_per_atom": 15.01, "magnetic_order": "none", "formation_energy_with_spin_orbit_eV_per_atom": -2.046, "band_gap_with_spin_orbit_eV": 2.95, "least_direct_gap_with_spin_orbit_eV": 2.99, "dimensions_of_bonding": 3, "is_polar": false, "nearest_neighbours_Å": {"P–O": 1.52, "Mo–O": 1.7, "Tl–O": 2.87}, "neighbours": {"Tl": "10 O at 2.87 to 3.43 Å [4 more O at 3.82 to 3.93 Å]", "Mo": "6 O (2 at 1.70, 2 at 1.99 and 2 at 2.22 Å, the nearest two 101° apart) [MoO₆ octahedron, uneven bonds, angles 81 to 101°]", "P": "4 O (2 at 1.52 and 2 at 1.56 Å)", "O1": "1 P at 1.56 Å, 1 Mo at 1.99 Å (P–O–Mo 140°) and 1 Tl at 2.98 Å", "O2": "1 P at 1.52 Å, 1 Mo at 2.22 Å (P–O–Mo 133°) and 2 Tl at 2.98 and 3.43 Å", "O3": "1 Mo at 1.70 Å and 2 Tl at 2.87 and 3.17 Å"}, "shortest_distances_of_other_pairs_Å": {"Tl–P": 3.7}, "lowest_mixture_of_other_formulas": [{"formula": "Tl2MoO2(P2O7)", "space_group": "C2/c", "share_of_atoms": 0.778, "formation_energy_eV_per_atom": -2.05, "structure_is_by_analogy": true}, {"formula": "MoO3", "space_group": "P2_1/c", "share_of_atoms": 0.222, "formation_energy_eV_per_atom": -2.069, "structure_is_from": "the Materials Project"}], "energy_above_that_mixture_meV_per_atom": -15}, "measured": ["Measured at an unlisted temperature: a = 10.851 Å, b = 12.452 Å and c = 15.872 Å (Leclaire et al., Solid State Sciences 3, 877, 2001; COD 1534479). The relaxed volume is 0.8% larger. In the measured cell, the relaxed fractional coordinates put every atom within 0.04 Å of its measured place.", "Measured: volume 14.89 Å³/atom (diffraction)."], "notes_on_the_results": {"notes": ["Through its 10 O, Tl shares edges with 2 Tl, 4 Mo and 2 P, and corners with 4 Tl, 2 Mo and 2 P. Through its 6 O, Mo shares edges with 4 Tl, and corners with 2 Tl and 4 P. Through its 4 O, P shares edges with 2 Tl, and corners with 2 Tl and 4 Mo.", "The MoO₃ in the mixture lies 28 meV per atom below a measured form, which is in space group Pnma (COD 9014987).", "The relaxed crystal is itself among the listed phases, one from the Materials Project, and the Materials Project or the COD lists a sample in its space group.", "No moments survive from a start with parallel spins.", "The band gap is indirect, from a point near k = (0.78, 0, 0) to Γ. The least direct gap lies at Γ. Here k is in the reciprocal axes of the conventional cell."]}, "run_times": {"relaxation_and_ground_state": ["The learned potential PET-MAD, first guess at the structure, which DFT may not use (36 atoms): 11 s on 4 vCPUs (AMD EPYC).", "Our DFT code, r²SCAN single point (36 atoms, 3×3×3 k-mesh, spin-polarised): 12 s on 16 vCPUs (AMD EPYC).", "Our DFT code, r²SCAN single point (36 atoms, 16 k-points): 21 s on 4 vCPUs (AMD EPYC).", "Our DFT code, r²SCAN relaxation, 2 runs (36 atoms): 15 s (75 k-points, 2 steps) and 22 s (3×3×3 k-mesh, 9 steps) on 16 vCPUs (AMD EPYC).", "Our DFT code, r²SCAN single point with band energies, 2 runs (36 atoms, 3×3×3 k-mesh): 10 s (bands at 11 k-points) and 15 s (bands at 33 k-points) on 16 vCPUs (AMD EPYC).", "Our DFT code, r²SCAN+SOC single point with band energies (36 atoms, 16 k-points, bands at 10 k-points): 25 s on 16 vCPUs (AMD EPYC).", "Together these used 29 vCPU-minutes."]}}